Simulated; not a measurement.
{"formula": "Sc13Hf3", "space_group": "Amm2", "property": "plasma frequency and Fermi velocity", "method": {"name": "r²SCAN", "program": "The DFT code and BoltzTraP2 26.3.1", "known_error": "In our tests on 28 metals, its plasma frequencies missed the measured ones by 13% in the median and were mostly too high, most of all in the magnets Fe and FeSn, at 1.7 and 2.6 times the measured."}, "notes": ["BoltzTraP2 interpolated the bands from 1655 irreducible k-points. The sums over the Fermi surface are at 300 K, without spin–orbit coupling. The plasma frequency is Drude's, unscreened. All electrons are taken to have one mean free path λ, which isn't calculated. Correlations that make electrons heavier are left out.", "These are the figures of the magnetic order that is given, and can change much with that order.", "The remaining notes are on the crystal's structure and ground state.", "r²SCAN can give a metal moments that are too large, or that the real one lacks, and can choose the wrong order."], "structure": {"cell": {"a": 6.553, "b": 10.46, "c": 11.329}, "sites": [["Sc", "2a", 0, 0, -0.0008], ["Sc", "2a", 0, 0, 0.4956], ["Sc", "2b", 0.5, 0, 0], ["Sc", "4c", 0.2518, 0, 0.7461], ["Sc", "4d", 0, 0.2408, 0.1666], ["Sc", "4e", 0.5, 0.2443, 0.1635], ["Sc", "8f", 0.253, 0.2417, 0.4138], ["Hf", "2b", 0.5, 0, 0.4953], ["Hf", "4c", 0.2531, 0, 0.2487]], "relaxed_in": "r²SCAN", "starting_structure": "a calculated one from the Alexandria database"}, "values": {"plasma_frequency_eV": 1.87, "rms_fermi_velocity_1e5_m_per_s": 2.01, "resistivity_times_mean_free_path_1e-16_ohm_m2": 32.2, "lowest_plasma_frequency_eV": 1.56, "highest_plasma_frequency_eV": 2.11, "resistivity_times_mean_free_path_along_best_axis_1e-16_ohm_m2": 25.8, "resistivity_times_mean_free_path_along_worst_axis_1e-16_ohm_m2": 43.4, "spin_polarisation_of_current_percent": 60}, "ground_state": {"method": "r²SCAN", "program": "dft", "energy_above_hull_meV_per_atom": 15, "magnetic_order": "ferromagnetic"}, "notes_on_the_results": {"notes": ["The plasma frequency is 2.11 eV along a, 1.89 along c and 1.56 along b, with a root mean square of 1.87.", "The resistivity times λ is 25.8 × 10⁻¹⁶ Ω m² along a, 31.8 along c and 43.4 along b, with a harmonic mean of 32.2.", "The mean plasma frequency is 1.67 eV for the majority spin and 0.84 eV for the minority spin, which add in squares. In these sums the two spins have 0.43 and 0.37 states per eV and atom, with root-mean-square velocities of 2.46 and 1.32 × 10⁵ m/s. With one relaxation time, the current's spin polarisation is 60%, in favour of the majority spin."]}, "run_times": {"this_property": ["r²SCAN single point with band energies, 12 runs (16 atoms, 256 k-points, spin-polarised): from 72 s (bands at 39 k-points) to 4.3 min (bands at 320 k-points) on 16 vCPUs (AMD EPYC), summing to 34 min.", "BoltzTraP2, band interpolation and Boltzmann transport, 5 runs (16 atoms): from 3 s (27 bands, 39 irreducible k-points) to 25 s (29 bands, 1,655 irreducible k-points) on 4 vCPUs, summing to 46 s.", "Together these used 9.2 vCPU-hours."]}}